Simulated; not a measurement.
{"formula": "AgGa2Al5", "space_group": "I4/mmm", "property": "Bader charges", "method": {"name": "r²SCAN, with Bader's analysis of the density", "program": "our DFT code", "known_error": "In our tests on over 100 crystals, our DFT code's and VASP's mean charges of an element differed by 0.01 e in the median, and by about 0.3 e at most, in perchlorates, where our DFT code's match a calculation with all the electrons."}, "notes": ["Sites are numbered by element in the order of the structure's list, and are given only where an element's atoms differ by 0.05 e or more.", "A Bader charge is not an oxidation state: in a salt it's usually smaller, and in an alloy it also counts how the atoms share the space.", "Our own script averages the atoms' charges, and gives any maximum of the density on a bond between two like atoms of a non-metal or metalloid to those atoms.", "Electrons between the atoms, as in an electride, count as an atom's unless the density has a maximum there."], "structure": {"cell": {"a": 5.713, "c": 8.007}, "sites": [["Ag", "2a", 0, 0, 0], ["Ga", "4c", 0, 0.5, 0], ["Al", "2b", 0, 0, 0.5], ["Al", "8f", 0.25, 0.25, 0.25]], "relaxed_in": "r²SCAN", "starting_structure": "a calculated one from the Alexandria database"}, "values": {"mean_charges_e": {"Ag": -0.81, "Ga": -0.68, "Al": 0.43}, "charges_of_unlike_sites_e": {"Al1": 0.26, "Al2": 0.47}, "mean_basin_volumes_Å3": {"Ag": 20.2, "Ga": 19.3, "Al": 14.4}}, "ground_state": {"method": "r²SCAN", "program": "our DFT code", "energy_above_hull_meV_per_atom": 82, "magnetic_order": "none"}, "notes_on_the_results": {"notes": ["The remaining notes are on the crystal's structure and ground state.", "The crystal's relaxation began in space group C2/m with 8 atoms in the primitive cell, and ended within 0.03 Å of the higher symmetry of space group I4/mmm."]}, "run_times": {"this_property": ["Our DFT code, r²SCAN single point with Bader charges (8 atoms, 9×9×9 k-mesh): 10 s on 16 vCPUs (AMD EPYC)."]}}